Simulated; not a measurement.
{"formula": "Y3MgPd12", "space_group": "P4/mmm", "property": "plasma frequency and Fermi velocity", "method": {"name": "r²SCAN", "program": "The DFT code and BoltzTraP2 26.3.1", "known_error": "In our tests on 28 metals, its plasma frequencies missed the measured ones by 13% in the median and were mostly too high, most of all in the magnets Fe and FeSn, at 1.7 and 2.6 times the measured."}, "notes": ["BoltzTraP2 interpolated the bands from 9537 irreducible k-points. The sums over the Fermi surface are at 300 K, without spin–orbit coupling. The plasma frequency is Drude's, unscreened. All electrons are taken to have one mean free path λ, which isn't calculated. Correlations that make electrons heavier are left out."], "structure": {"cell": {"a": 4.078, "c": 16.061}, "sites": [["Y", "1a", 0, 0, 0], ["Y", "2g", 0, 0, 0.2569], ["Mg", "1b", 0, 0, 0.5], ["Pd", "1c", 0.5, 0.5, 0], ["Pd", "1d", 0.5, 0.5, 0.5], ["Pd", "2h", 0.5, 0.5, 0.2549], ["Pd", "4i", 0, 0.5, 0.1277], ["Pd", "4i", 0, 0.5, 0.3837]], "relaxed_in": "r²SCAN", "starting_structure": "a calculated one from the Alexandria database"}, "values": {"plasma_frequency_eV": 4.04, "rms_fermi_velocity_1e5_m_per_s": 3.81, "resistivity_times_mean_free_path_1e-16_ohm_m2": 14.6, "lowest_plasma_frequency_eV": 3.38, "highest_plasma_frequency_eV": 4.34, "resistivity_times_mean_free_path_along_best_axis_1e-16_ohm_m2": 12.9, "resistivity_times_mean_free_path_along_worst_axis_1e-16_ohm_m2": 19.8}, "ground_state": {"method": "r²SCAN", "program": "dft", "energy_above_hull_meV_per_atom": 11, "magnetic_order": "none"}, "notes_on_the_results": {"notes": ["The plasma frequency is 4.34 eV in the ab plane and 3.38 along c, with a root mean square of 4.04. On their own k-mesh, these sums have 0.72 states per eV and atom at the Fermi level.", "The resistivity times λ is 12.9 × 10⁻¹⁶ Ω m² in the ab plane and 19.8 along c, with a harmonic mean of 14.6."]}, "run_times": {"this_property": ["r²SCAN single point with band energies, 35 runs (16 atoms, 196 k-points): from 6 s (bands at 40 k-points) to 58 s (bands at 540 k-points) on 16 vCPUs, summing to 20 min.", "BoltzTraP2, band interpolation and Boltzmann transport, 5 runs (16 atoms): from 9 s (11 bands, 40 irreducible k-points) to 27 s (11 bands, 1,309 irreducible k-points) on 4 vCPUs (AMD EPYC), summing to 72 s.", "BoltzTraP2, band interpolation and Boltzmann transport, 2 runs (16 atoms, 11 bands): 64 s (3,570 irreducible k-points) and 7.3 min (9,537 irreducible k-points) on 32 vCPUs (Intel Xeon).", "Together these used 10 vCPU-hours."]}}